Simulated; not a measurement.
{"formula": "Rh3Bi2As", "space_group": "Cmc2_1", "property": "orbital make-up of the electronic states", "method": {"name": "r²SCAN, with Löwdin's projections of the states", "program": "our DFT code", "known_error": "In our tests on 61 crystals, our DFT code and VASP agreed within 0.05 eV on a centre and 1 point on a share nine times in ten, but another choice of orbitals often changes a share by 10 to 60% of itself, and typically moves a centre by 0.1 eV, or by 0.3 for an early metal's d and 0.7 for a metal's p."}, "notes": ["Our DFT code projects the states on free atoms' orbitals, made orthogonal by Löwdin's method, and our own script averages over energy, so counts and shares are approximate.", "A shell's centre is the mean energy of the middle 80% of its filled states, over all its element's atoms, and its marks are the means around their 10% and 90% points. Its count includes its share of the bonds, so a formally empty shell has one too.", "Energies are from the Fermi level, and states are counted down to −12 eV, or −17 for Bi 6s, Bi 6p, As 4s and As 4p. A shell may have gaps between its marks, so its centre is a mean and needn't be a level. Weight in a distant band can pull a mark far out, and the centre too.", "Densities of states are of both spins, and are converged to about 5%, except beside narrow peaks and in dips. Those at the Fermi level are averaged over about 0.1 eV, so beside a steep edge they take in its tail.", "The rest of the states lies in shells that aren't named, such as most elements' outer s, or in no orbital, as between the atoms. Most metals' empty p shells aren't projected on, so their neighbours' counts and shares take in part of that weight.", "These states are calculated without spin–orbit coupling, which would split Bi 6p."], "structure": {"cell": {"a": 11.842, "b": 6.759, "c": 5.73}, "sites": [["Rh", "4a", 0, 0.0412, 0], ["Rh", "8b", 0.1234, 0.4551, 0.0357], ["Bi", "8b", 0.1735, 0.171, 0.7131], ["As", "4a", 0, 0.3007, 0.3177]], "relaxed_in": "r²SCAN", "starting_structure": "a calculated one from the Alexandria database"}, "values": {"filled_shells": {"Rh 4d": {"electrons_per_atom": 8.4, "centre_eV": -2.58, "lower_mark_eV": -4.8, "upper_mark_eV": -1.0}, "Bi 6s": {"electrons_per_atom": 1.8, "centre_eV": -11.29, "lower_mark_eV": -12.6, "upper_mark_eV": -6.2}, "Bi 6p": {"electrons_per_atom": 3.0, "centre_eV": -3.57, "lower_mark_eV": -6.2, "upper_mark_eV": -0.9}, "As 4s": {"electrons_per_atom": 1.6, "centre_eV": -12.11, "lower_mark_eV": -13.0, "upper_mark_eV": -7.2}, "As 4p": {"electrons_per_atom": 3.4, "centre_eV": -4.67, "lower_mark_eV": -6.1, "upper_mark_eV": -1.5}}, "states_at_the_fermi_level_per_eV_per_atom": 0.51, "mean_states_per_eV_per_atom_in_ranges_from_the_fermi_level": {"−1.5 to 0 eV": 0.84, "−0.3 to 0 eV": 0.54, "0 to 0.3 eV": 0.36, "0 to 1.5 eV": 0.43}, "shares_at_the_fermi_level_percent": {"Rh 4d": 60, "Bi 6p": 23, "As 4p": 8, "Bi 6s": 4, "As 4s": 1, "the rest": 4}, "states_at_the_fermi_level_per_eV_per_atom_of_its_element": {"Rh 4d": 0.61, "Bi 6s": 0.062, "Bi 6p": 0.35, "As 4s": 0.045, "As 4p": 0.24}}, "ground_state": {"method": "r²SCAN", "program": "our DFT code", "energy_above_hull_meV_per_atom": 38, "magnetic_order": "none"}, "notes_on_the_results": {"notes": ["Within 1.5 eV of the Fermi level the density of states, per eV and atom and averaged over about 0.1 eV, is highest (1.58) at −1.40 eV. Within 1.5 eV of the Fermi level it is lowest (0.33) at +0.15 eV."]}, "run_times": {"this_property": ["Our DFT code, r²SCAN single point with density of states (12 atoms, 6×6×6 k-mesh, 1,452-point k-mesh for the density of states): 58 s on 16 vCPUs (AMD EPYC)."]}}